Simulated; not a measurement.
{"formula": "AgCuGa2O4", "space_group": "P-6m2", "property": "surface energy and band edges", "of": {"face": "(1 0 -1 1)", "terminations": ["half a plane of Ga, with O at 0.68 Å beneath it as cut", "half a plane of Ga, with O at 0.58 Å beneath it as cut"]}, "method": {"name": "r²SCAN on a slab, with HSE06 for the band edges that are marked so", "program": "dft", "known_error": "In our tests on ten faces, ionisation energies were on average 0.4 eV off in HSE06 and 0.8 in r²SCAN, and up to 1.1 and 1.7 too low (MgO), and seven faces' affinities 0.3 and 0.4 eV off on average, and up to 0.9 and 1.2; the surface energy is untested."}, "notes": ["The band edges are the crystal's own, and leave out the face's states in the gap, which either side may hold.", "The cut leaves half of one plane on each side, and a face that ends in a whole plane can have very different values.", "The cut breaks 13.8 Ga–O (1.99 Å) bonds per nm², besides 5.5 Ag–Ag (2.98 Å) contacts, for the two new faces together.", "The slab's two sides differ, so its energy and stress are their means, and any pair of numbers is in the order of the terminations.", "The slab is bare and stoichiometric. A learned potential (PET-OMat) chose its cut and starting positions, from which r²SCAN relaxed it, with its middle held. A reconstruction may have been missed.", "The remaining notes are on the crystal's structure and ground state.", "r²SCAN binds monovalent Cu in oxides too weakly against divalent Cu and the metal, by about 0.1 eV for each Cu atom in our test against measurement. So it makes Cu₂O unstable against CuO and Cu, though the real one is stable.", "r²SCAN puts Cu's and Ag's filled d levels too high, so such a compound's gap is typically 0.8 to 1.5 eV too narrow, and can close."], "caution": "Some of these results are doubtful; see the notes after them.", "structure": {"cell": {"a": 2.976, "c": 11.924}, "sites": [["Ag", "1a", 0, 0, 0], ["Cu", "1d", "1/3", "2/3", 0.5], ["Ga", "2i", "2/3", "1/3", 0.2605], ["O", "2g", 0, 0, 0.1763], ["O", "2h", "1/3", "2/3", 0.3449]], "relaxed_in": "r²SCAN", "starting_structure": "a calculated one from the Open Quantum Materials Database", "slab": {"atoms": 112, "thickness_A": 17.6, "surface_cell": {"a": 5.95, "b": 12.29, "gamma": 83.0}}}, "values": {"mean_surface_energy_J_per_m2": 1.31, "ionisation_energy_eV": [4.27, 4.27], "electron_affinity_eV": [3.67, 3.66], "ionisation_energy_hse06_eV": [4.85, 4.82], "electron_affinity_hse06_eV": [3.21, 3.17], "empty_surface_states_below_conduction_bottom_eV": 0.33, "mean_tensile_surface_stress_averaged_over_directions_N_per_m": 0.2, "outer_atoms_move_out_from_slab_middle_A": [{"Ga": -0.49}, {"Ga": -0.54}]}, "ground_state": {"method": "r²SCAN", "program": "dft", "energy_above_hull_meV_per_atom": 31, "magnetic_order": "none"}, "notes_on_the_results": {"notes": ["Another cut of this face, which the learned potential puts about as low or lower, wasn't calculated to the end or failed a check."]}, "run_times": {"this_property": ["The learned potential PET-OMat, first guess at the structure, which DFT may not use (8 atoms): 8 s on 4 vCPUs (Intel Xeon).", "The learned potential PET-OMat, screening and relaxations of candidate slabs, 3 runs (at most 128 atoms): from 46 s (1 face) to 5.2 min (13 faces) on 16 vCPUs (Intel Xeon), summing to 7.8 min.", "r²SCAN single point, 15 runs: from 25 s (48 atoms, 30 k-points, cell with vacuum) to 11 min (112 atoms, 50 k-points, cell with vacuum) on 16 vCPUs (AMD EPYC), summing to 35 min.", "r²SCAN single point, 7 runs: from 23 s (8 atoms, 420 k-points) to 3.4 min (8 atoms, 2,470 k-points) on 4 vCPUs (AMD EPYC), summing to 7.3 min.", "r²SCAN relaxation in a fixed cell, 6 runs (cell with vacuum): from 32 s (32 atoms, 16 k-points, 4 steps) to 1.9 min (112 atoms, 8 k-points, 5 steps) on 16 vCPUs (AMD EPYC), summing to 6.4 min.", "r²SCAN single point with band energies, 3 runs (cell with vacuum): from 60 s (48 atoms, 30 k-points, bands at 27 k-points) to 7.4 min (112 atoms, 15 k-points, bands at 22 k-points) on 16 vCPUs (AMD EPYC), summing to 12 min.", "r²SCAN single point with band energies, 2 runs (8 atoms, bands at 1 k-point): 9 s (243 k-points) and 9 s (300 k-points) on 4 vCPUs (AMD EPYC).", "HSE06 single point with band energies (8 atoms, 243 k-points, bands at 4 k-points): 34 s on 16 vCPUs (AMD EPYC).", "HSE06 single point, 2 runs (cell with vacuum): 9.7 min (32 atoms, 12 k-points) and 40 min (56 atoms, 8 k-points) on 16 vCPUs (AMD EPYC).", "HSE06 single point (80 atoms, 6 k-points, cell with vacuum): 48 min on 32 vCPUs (AMD EPYC).", "Together these used 56 vCPU-hours.", "These runs were for 4 cuts of its faces together."]}}